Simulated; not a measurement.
{"formula": "PbS", "space_group": "Fm-3m", "property": "point defect", "of": {"defect": "O on S's site"}, "method": {"name": "HSE06 supercell at one k-point, with the atoms relaxed from where r²SCAN+rVV10 left them after a search in PBEsol, and corrected for its size, with r²SCAN+rVV10's changes of energy in a larger supercell of 128 atoms", "program": "VASP 6.6.1, with our DFT code for the band gap and the permittivities, and pydefect 0.10.1 for the correction", "known_error": "This sort of defect wasn't checked systematically, but donors' levels deeper than 0.1 eV were 0.3 eV from measured ones on average, and anion vacancies' 0.5 eV; those tests had no larger supercell and no relaxation in the hybrid."}, "notes": ["Charges from +2 to −2 were calculated, in a supercell of 54 atoms whose images lie 12.6 Å apart. There, at one mean-value k-point, away from Γ, VASP relaxed 14 defect structures with PBEsol, and then, with r²SCAN+rVV10, the best at each charge that the defect held. A relaxation stops, often at its first step in the second functional, once it is predicted to gain under 4 meV more in the first or 8 meV in the second, and that gain is counted. One that runs out of steps may have up to 50 meV left. The size correction (after Kumagai and Oba) uses a static permittivity of over 200.", "An electron that might trap itself beside it wasn't sought. Only the nearest neighbours are listed, so longer bonds may be left out.", "The remaining notes are on the crystal's structure and ground state.", "The ground state's two gaps alone don't show whether spin–orbit coupling has inverted the bands.", "Without spin–orbit coupling, the gap in r²SCAN+rVV10 of a compound of Pb, Bi or Po can be far wider than the real one, as it is in PbTe and Bi₂Te₃.", "With spin–orbit coupling a gap in r²SCAN+rVV10 is usually too narrow, unless the bands are inverted, so it needn't be nearer the real one than the gap without."], "structure": {"cell": {"a": 5.941}, "sites": [["Pb", "4a", 0, 0, 0], ["S", "4b", 0.5, 0.5, 0.5]], "relaxed_in": "r²SCAN+rVV10", "starting_structure": "a measured one from the Crystallography Open Database"}, "values": {"host_band_gap_eV": 0.81, "stable_charges": [0], "transition_levels": []}, "ground_state": {"method": "r²SCAN+rVV10", "program": "our DFT code", "energy_above_hull_meV_per_atom": 0, "magnetic_order": "none"}, "notes_on_the_results": {"notes": ["VASP then relaxed the perfect cell and three of the defect's structures in HSE06, on the same lattice but without dispersion forces. The perfect cell's atoms hardly moved. The valence-band top is the perfect cell's highest level, moved by r²SCAN's step from its k-point to the true top, and the gap of 0.8 eV is HSE06's by our DFT code. These values leave out spin–orbit coupling, which narrows the ground state's gap by 0.48 eV.", "With r²SCAN+rVV10, VASP also relaxed the states that are stable or nearly so in a larger supercell, of 128 atoms whose images lie 16.8 Å apart, and corrected them likewise. That changed their energies by +0.06 eV at 0. HSE06 wasn't run in that cell, and its energies at those charges are given the same changes.", "The defect is neutral at every Fermi level, with no level found in the gap. No positive state was found to be stable in the gap (though the crossing (+2/0) lies only 0.46 eV inside the valence band). No negative state was found to be stable in the gap.", "Counting from the valence-band top, the study from r²SCAN+rVV10's energies, in the same gap, has no level in the gap.", "At a charge of 0, it has 3 Pb at 2.32 Å, where S had 6 Pb at 2.97 Å, and lies 0.8 Å off the site.", "The defect's own relaxation in HSE06 gained 0.05 eV at +2, 0.05 eV at +1 and 0.03 eV at 0."]}, "run_times": {"this_property": ["Our DFT code, r²SCAN single point, 2 runs (2 atoms): 3 s (6×6×6 k-mesh) and 3 s (9×9×9 k-mesh) on 4 vCPUs.", "Our DFT code, r²SCAN single point with band energies, 3 runs (2 atoms): from 2 s (432 k-points, bands at 12 k-points) to 4 s (7×7×7 k-mesh, bands at 4 k-points) on 4 vCPUs (AMD EPYC), summing to 10 s.", "Our DFT code, HSE06 single point with band energies (2 atoms, 7×7×7 k-mesh, bands at 1 k-point): 10 s on 16 vCPUs (AMD EPYC).", "Our DFT code, r²SCAN DFPT Γ-point phonons, permittivity and Born charges with their ground state (2 atoms, 9×9×9 k-mesh, 9×9×9 k-mesh for the density and further k-points of its own for the field's response): 24 s on 4 vCPUs (AMD EPYC).", "Our DFT code, r²SCAN DFPT Γ-point phonons with their ground state (2 atoms, 14×14×14 k-mesh): 8 s on 16 vCPUs (AMD EPYC).", "pydefect, finite-size charge corrections, 16 runs: 1 to 2 s each on 4 vCPUs (AMD EPYC), summing to 27 s.", "Its runs, timed or not, include those on the perfect crystal, and the semilocal search for the defect's structures."]}}